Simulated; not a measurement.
{"formula": "TlSr2FeO5", "space_group": "Cmc2_1", "property": "electric field gradients and quadrupole couplings", "method": {"name": "r²SCAN+U (U = 2.5 eV on Fe)", "program": "dft", "known_error": "In our tests on 74 crystals, none a known magnet or with a U, 83 quadrupole couplings lay typically 10% from the measured ones, but small ones can be far off, and in four salts with nearly degenerate d orbitals Fe's Mössbauer splittings were mostly 1.6 to 3 times too large."}, "notes": ["The gradients are for atoms at rest. Vzz is the tensor's principal value of largest size. A coupling is the size of eQVzz/h, for the isotope's tabulated quadrupole moment Q (Stone, IAEA, INDC(NDS)-0833, 2021). A site's number counts its element's sites in the structure's order.", "Spin–orbit coupling is left out, which can move the gradients at and beside Tl. In our tests it moved some heavy elements' by next to nothing, and Bi's in Bi₂Se₃ by over half.", "We haven't compared a gradient at Tl with measurement, so the known error doesn't cover it.", "The gradients are those of the magnetic state, whose order, uneven filling of the orbitals or slight distortion can give a site a gradient or an asymmetry that the structure's symmetry forbids. Where it makes a site's atoms differ, the largest is given. An NQR line leaves out the hyperfine field of that order, which would split it.", "The remaining notes are on the crystal's structure and ground state.", "In our tests on oxides, the gap in r²SCAN with a U missed measured ones by 0.5 eV on average, and was about as often too wide as too narrow.", "r²SCAN+U can choose the wrong magnetic order, or give one to a crystal that really has none."], "caution": "Some of these results are doubtful; see the notes after them.", "values": {"sites": {"Tl": {"Vzz_1e21_V_per_m2": 25.0, "asymmetry": 0.57}, "Sr1": {"Vzz_1e21_V_per_m2": -5.02, "asymmetry": 0.24, "isotope": "87Sr", "quadrupole_coupling_size_MHz": 37.0, "highest_NQR_line_MHz": 6.14}, "Sr2": {"Vzz_1e21_V_per_m2": -6.96, "asymmetry": 0.36, "isotope": "87Sr", "quadrupole_coupling_size_MHz": 51.3, "highest_NQR_line_MHz": 8.46}, "Fe": {"Vzz_1e21_V_per_m2": 4.33, "asymmetry": 0.21}, "O1": {"Vzz_1e21_V_per_m2": 2.68, "asymmetry": 0.98, "isotope": "17O", "quadrupole_coupling_size_MHz": 1.66, "highest_NQR_line_MHz": 0.44}, "O2": {"Vzz_1e21_V_per_m2": -7.47, "asymmetry": 0.62, "Vzz_axis": "at 87° to its shortest bond (to Tl)", "isotope": "17O", "quadrupole_coupling_size_MHz": 4.62, "highest_NQR_line_MHz": 1.3}, "O3": {"Vzz_1e21_V_per_m2": -7.82, "asymmetry": 0.78, "Vzz_axis": "at 88° to its shortest bond (to Tl)", "isotope": "17O", "quadrupole_coupling_size_MHz": 4.84, "highest_NQR_line_MHz": 1.33}, "O4": {"Vzz_1e21_V_per_m2": 6.14, "asymmetry": 0.23, "Vzz_axis": "along b (towards a neighbouring Fe)", "isotope": "17O", "quadrupole_coupling_size_MHz": 3.8, "highest_NQR_line_MHz": 1.13}, "O5": {"Vzz_1e21_V_per_m2": 3.35, "asymmetry": 0.28, "Vzz_axis": "along c (towards a neighbouring Fe)", "isotope": "17O", "quadrupole_coupling_size_MHz": 2.08, "highest_NQR_line_MHz": 0.614}}}, "structure": {"cell": {"a": 3.397, "b": 14.554, "c": 10.352}, "sites": [["Tl", "4a", 0, 0.2167, 0], ["Sr", "4a", 0, 0.1172, 0.2977], ["Sr", "4a", 0, 0.1282, 0.7159], ["Fe", "4a", 0, 0.4923, 0.5265], ["O", "4a", 0, 0.0479, 0.9631], ["O", "4a", 0, 0.2876, 0.3554], ["O", "4a", 0, 0.2957, 0.6409], ["O", "4a", 0, 0.3792, -0.0078], ["O", "4a", 0, 0.5021, 0.2065]], "relaxed_in": "r²SCAN+U (U = 2.5 eV on Fe)", "starting_structure": "a calculated one from the Alexandria database"}, "ground_state": {"method": "r²SCAN+U", "program": "dft", "energy_above_hull_meV_per_atom": 30, "magnetic_order": "antiferromagnetic"}, "notes_on_the_results": {"notes": ["By Löwdin's projections, O2's p orbital along the axis of Vzz holds 1.77 electrons, and the two across it 1.58 each on average; O3's p orbital along the axis of Vzz holds 1.78 electrons, and the two across it 1.58 each on average; O4's p orbital along the axis of Vzz holds 1.59 electrons, and the two across it 1.73 each on average. These counts move charge from anions to cations, so they compare only between sites with like neighbours, and to about 0.03 electron. In our tests such counts followed large changes of a gradient, but not always those of about 10%.", "Where the asymmetry is near 1, Vzz's sign and axis say little.", "The remaining notes are on the crystal's structure and ground state.", "The crystal's relaxation moved far from the starting structure."]}, "run_times": {"this_property": ["r²SCAN+U single point with electric field gradients (36 atoms, 96 k-points, spin-polarised): 78 s on 16 vCPUs (Intel Xeon).", "r²SCAN+U single point (36 atoms, 96 k-points, spin-polarised): 3.1 min on 16 vCPUs (Intel Xeon).", "Together these used 70 vCPU-minutes."]}}